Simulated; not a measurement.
{"formula": "Na2BaMn(PO4)2", "space_group": "P-3m1", "property": "band gap", "method": {"name": "HSE06, without phonons or spin–orbit coupling", "program": "dft", "known_error": "We have no test on such salts of divalent manganese, and in our tests on ten ionic halides without moments, to which it gave 4 to 6 eV, HSE06 was 1.1 to 2.6 eV narrower than the measured band gap."}, "notes": ["Whether the gap is direct is judged in the zone of the magnetic cell, which is twice as large as the crystal's primitive cell and folds its bands.", "Excitations within a partly filled d shell can absorb light far below this gap.", "The remaining notes are on the crystal's structure and ground state.", "r²SCAN+U can choose the wrong magnetic order, or give one to a crystal that really has none."], "values": {"band_gap_eV": 5.42, "gap_type": "indirect, but nearly direct", "least_direct_gap_eV": 5.44, "sizes_of_the_largest_moments_within_atomic_spheres_μB": {"Mn": 4.27}}, "structure": {"cell": {"a": 5.415, "c": 7.047}, "sites": [["Na", "2d", "1/3", "2/3", 0.3164], ["Ba", "1a", 0, 0, 0], ["Mn", "1b", 0, 0, 0.5], ["P", "2d", "1/3", "2/3", 0.7681], ["O", "2d", "1/3", "2/3", 0.9846], ["O", "6i", 0.1794, 0.8206, 0.6898]], "relaxed_in": "r²SCAN+U (U = 1.7 eV on Mn)", "starting_structure": "a calculated one from the Open Quantum Materials Database"}, "ground_state": {"method": "r²SCAN+U", "program": "dft", "energy_above_hull_meV_per_atom": 2, "band_gap_eV": 4.48, "magnetic_order": "antiferromagnetic"}, "run_times": {"this_property": ["HSE06 single point with band energies (28 atoms, 18 k-points, bands at 7 k-points, spin-polarised): 52 s on 16 vCPUs (AMD EPYC)."]}}